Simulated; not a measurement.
{"formula": "NbVS4", "space_group": "Cmm2", "property": "phonon spectrum", "method": {"name": "harmonic phonons by finite displacements in r²SCAN+rVV10", "program": "Our DFT code for the forces and phonopy 4.13 for the interpolation, with our own scripts for the force constants and sums", "known_error": "In our tests of r²SCAN, 11 of 136 crystals with a measured structure had an imaginary mode, and in 7 crystals whose lowest mode was at 20i to 73i cm⁻¹, VASP's lay within 9 cm⁻¹ of it."}, "notes": ["The force constants are from frozen waves at 6 distinct wavevectors, on a superlattice that is at least 6 Å across.", "The LO–TO splitting is from Born charges and ε∞ found by perturbation theory in our DFT code with PBEsol+U, on the crystal as relaxed in PBEsol+U, with a U of 2.4 eV on V, so the longitudinal modes and the highest frequency are less sure than the rest.", "The optical frequencies at Γ are without the shift of the longitudinal modes.", "The zone's boundary is listed only where a wave doubles the cell.", "The dispersion's lines are in the reciprocal axes of the conventional cell, and run from Γ up to the wave that doubles the primitive cell. A point with * is interpolated, which is least sure for the lowest branches, and can make a real mode imaginary. At ζ = 0 the longitudinal modes have their shift for that direction. On a superlattice under 10 Å across, a low mode with * can be off by half or more, as one was in our test of HfVGe.", "A negative frequency is an imaginary one.", "Wavevectors q are in the reciprocal axes of the conventional cell. After ≡ comes the shortest equivalent one.", "The remaining notes are on the crystal's structure and ground state.", "Without a U, the gap in r²SCAN+rVV10 of a compound with moments on an open d shell can be several times too narrow.", "r²SCAN+rVV10 can choose the wrong magnetic order, or give one to a crystal that really has none."], "caution": "Some of these results are doubtful; see the notes after them.", "values": {"has_imaginary_modes": true, "most_imaginary_frequency_cm-1": -21, "most_imaginary_at": "q = (1, 0, 0) ≡ (0, 1, 0)", "highest_frequency_cm-1": 419, "optical_frequencies_at_gamma_cm-1": [132, 158, 203, 207, 229, 266, 294, 308, 311, 335, 347, 350, 396, 405, 406], "highest_longitudinal_frequency_at_gamma_cm-1": 411, "frequencies_at_zone_boundary_cm-1": {"q = (1, 0, 0) ≡ (0, 1, 0)": [-21, 40, 57, 142, 163, 198, 205, 222, 261, 305, 307, 313, 335, 348, 349, 389, 397, 419], "q = (0, 0, 1/2)": [52, 79, 98, 117, 156, 190, 223, 249, 259, 282, 291, 317, 333, 340, 356, 380, 394, 409], "q = (1, 0, 1/2) ≡ (0, 1, 1/2)": [72, 98, 106, 125, 150, 187, 216, 251, 254, 283, 286, 319, 334, 338, 370, 386, 387, 402], "q = (1/2, 1/2, 0)": [108, 152, 171, 199, 215, 226, 250, 265, 278, 293, 309, 315, 318, 322, 335, 338, 391, 391], "q = (1/2, 1/2, 1/2)": [116, 138, 159, 172, 229, 231, 243, 243, 288, 295, 302, 306, 320, 327, 335, 342, 394, 400]}, "dispersion_cm-1": {"(ζ, 0, 0)": {"ζ = 0": [0, 0, 0, 132, 158, 203, 207, 229, 266, 294, 308, 316, 335, 348, 350, 396, 405, 406], "ζ = 1/4*": [69, 98, 145, 154, 202, 219, 223, 243, 273, 288, 304, 318, 323, 337, 346, 375, 395, 398], "ζ = 1/2*": [108, 152, 171, 199, 215, 226, 250, 265, 278, 293, 308, 314, 321, 321, 335, 338, 391, 392], "ζ = 3/4*": [70, 98, 145, 153, 198, 222, 223, 241, 283, 289, 304, 317, 323, 338, 346, 382, 389, 392], "ζ = 1": [-21, 40, 57, 142, 163, 198, 205, 222, 261, 305, 307, 313, 335, 348, 349, 389, 397, 419]}, "(0, ζ, 0)": {"ζ = 0": [0, 0, 0, 133, 158, 203, 207, 229, 266, 294, 308, 311, 336, 347, 350, 396, 405, 411], "ζ = 1/4*": [-9, 15, 22, 134, 159, 203, 206, 228, 265, 296, 308, 311, 336, 347, 350, 394, 404, 413], "ζ = 1/2*": [-16, 27, 40, 137, 160, 203, 204, 226, 263, 300, 307, 312, 335, 347, 350, 392, 401, 416], "ζ = 3/4*": [-20, 36, 52, 140, 162, 200, 205, 223, 262, 304, 307, 312, 335, 348, 349, 390, 398, 418], "ζ = 1": [-21, 40, 57, 142, 163, 198, 205, 222, 261, 305, 307, 313, 335, 348, 349, 389, 397, 419]}, "(0, 0, ζ)": {"ζ = 0": [0, 0, 0, 132, 158, 203, 207, 235, 266, 294, 308, 311, 335, 347, 353, 396, 406, 406], "ζ = 1/8*": [-7, 28, 47, 126, 155, 208, 209, 232, 265, 296, 306, 311, 335, 345, 351, 395, 404, 407], "ζ = 1/4*": [14, 56, 91, 112, 145, 215, 223, 223, 263, 296, 299, 313, 338, 341, 346, 395, 397, 408], "ζ = 3/8*": [37, 82, 93, 130, 132, 206, 220, 240, 260, 289, 293, 316, 336, 342, 348, 387, 394, 409], "ζ = 1/2": [52, 79, 98, 117, 156, 190, 223, 249, 259, 282, 291, 317, 333, 340, 356, 380, 394, 409]}}, "density_of_states": {"bin_width_cm-1": 25, "percent_of_modes": [0, 1, 3, 3, 5, 6, 5, 3, 9, 7, 5, 11, 11, 15, 2, 10, 3], "percent_imaginary": "<0.1"}, "mean_frequency_cm-1": null, "zero_point_energy_meV_per_atom": null, "vibrational_entropy_J_per_K_mol_atoms": null, "isochoric_heat_capacity_J_per_K_mol_atoms": null}, "structure": {"cell": {"a": 3.28, "b": 12.338, "c": 5.639}, "sites": [["Nb", "2a", 0, 0, 0], ["V", "2b", 0, 0.5, 0.5026], ["S", "4e", 0, 0.1222, 0.6604], ["S", "4e", 0, 0.3754, 0.1777]], "relaxed_in": "r²SCAN+rVV10", "starting_structure": "a calculated one from the Open Quantum Materials Database"}, "ground_state": {"method": "r²SCAN+rVV10", "program": "our DFT code", "energy_above_hull_meV_per_atom": 43, "magnetic_order": "antiferromagnetic"}, "notes_on_the_results": {"notes": ["There are imaginary modes at 1 of the 6 wavevectors that were calculated. The lowest calculated mode is 21i cm⁻¹ at the zone-boundary point q = (1, 0, 0) ≡ (0, 1, 0). It has 48% of its kinetic energy on S, 34% on Nb and 19% on V, and moves the atoms mostly along c. So the crystal would probably distort at 0 K, unless zero-point motion prevents it. Heat can make such a structure stable, which harmonic phonons can't show.", "The sums over the modes don't count as values, since they need every mode to be real. With every imaginary mode taken as a real one of the same size, the sums over the zone give a mean frequency of 261 cm⁻¹, a zero-point energy of 48.5 meV per atom, and at 298 K an entropy of 23.5 and a heat capacity of 21.6 J/(K·mol of atoms).", "The forces are those of its calculated antiferromagnetic order at 0 K.", "The remaining notes are on the crystal's structure and ground state.", "The crystal's relaxation moved far from the starting structure."]}, "run_times": {"this_property": ["Our DFT code, r²SCAN+rVV10 single point, 49 runs (spin-polarised): from 19 s (12 atoms, 240 k-points) to 2.1 min (24 atoms, 120 k-points) on 16 vCPUs, summing to 42 min.", "Our DFT code, PBEsol+U single point, 9 runs (12 atoms, spin-polarised): from 9 s (48 k-points) to 35 s (192 k-points) on 4 vCPUs (Intel Xeon), summing to 2.2 min.", "Our DFT code, PBEsol+U search for the lowest filling of the orbitals, 2 runs (12 atoms, 20 k-points, spin-polarised, light settings): 5 to 20 s each on 4 vCPUs (Intel Xeon).", "Our DFT code, PBEsol+U relaxation, 2 runs (12 atoms, spin-polarised): 13 s (81 k-points, 7 steps) and 19 s (192 k-points, 2 steps) on 16 vCPUs (Intel Xeon).", "Our DFT code, PBEsol+U single point with band energies (12 atoms, 192 k-points, bands at 120 k-points, spin-polarised): 29 s on 16 vCPUs (Intel Xeon).", "Our DFT code, PBEsol+U single point with band energies, 2 runs (12 atoms, 192 k-points, spin-polarised): 35 s (bands at 15 k-points) and 35 s (bands at 10 k-points) on 4 vCPUs (Intel Xeon).", "Our DFT code, PBEsol+U DFPT permittivity and Born charges with their ground state (12 atoms, 192 k-points, 375-point k-mesh for the density and further k-points of its own for the field's response, spin-polarised): 2.3 min on 16 vCPUs (Intel Xeon).", "phonopy, phonon spectrum and thermal properties from given force constants (6 atoms): 2 s on 4 vCPUs (Intel Xeon).", "phonopy, phonon density of states from given force constants (6 atoms): 1 s on 4 vCPUs (Intel Xeon).", "phonopy, phonon dispersion from given force constants (6 atoms): 1 s on 4 vCPUs (Intel Xeon).", "Together these used 12 vCPU-hours."]}}